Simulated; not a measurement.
{"formula": "Cs3TlMg2I8", "space_group": "P-3m1", "property": "Bader charges", "method": {"name": "r²SCAN+rVV10, with Bader's analysis of the density", "program": "our DFT code", "known_error": "In our tests on over 100 crystals, our DFT code's and VASP's mean charges of an element differed by 0.01 e in the median, and by about 0.3 e at most, in perchlorates, where our DFT code's match a calculation with all the electrons."}, "notes": ["A Bader charge is not an oxidation state: in a salt it's usually smaller, and in an alloy it also counts how the atoms share the space.", "Our own script averages the atoms' charges, and gives any maximum of the density on a bond between two like atoms of a non-metal or metalloid to those atoms.", "The values leave out spin–orbit coupling.", "The remaining notes are on the crystal's structure and ground state.", "Without spin–orbit coupling, the gap in r²SCAN+rVV10 of a halide of Tl or Pb is typically about 10% too narrow.", "With spin–orbit coupling a gap in r²SCAN+rVV10 is usually too narrow, so it needn't be nearer the real one than the gap without."], "structure": {"cell": {"a": 8.504, "c": 10.828}, "sites": [["Cs", "1a", 0, 0, 0], ["Cs", "2d", "1/3", "2/3", 0.3995], ["Tl", "1b", 0, 0, 0.5], ["Mg", "2d", "1/3", "2/3", 0.8157], ["I", "2d", "1/3", "2/3", 0.0604], ["I", "6i", 0.1673, 0.8327, 0.7049]], "relaxed_in": "r²SCAN+rVV10", "starting_structure": "a calculated one from the Alexandria database"}, "values": {"mean_charges_e": {"Cs": 0.86, "Tl": 0.58, "Mg": 1.65, "I": -0.81}, "mean_basin_volumes_Å3": {"Cs": 45.0, "Tl": 30.8, "Mg": 7.0, "I": 61.2}}, "ground_state": {"method": "r²SCAN+rVV10", "program": "our DFT code", "energy_above_hull_meV_per_atom": 66, "magnetic_order": "none"}, "run_times": {"this_property": ["Our DFT code, r²SCAN+rVV10 single point with Bader charges (14 atoms, 72 k-points): 50 s on 4 vCPUs (Intel Xeon)."]}}